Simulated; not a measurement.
{"formula": "MgWO4", "space_group": "P2/c", "property": "the gap and the moments in a hybrid functional", "method": {"name": "a hybrid functional, starting from the crystal as relaxed in r²SCAN", "program": "dft", "settings": {"hybrid": "B3LYP"}, "run_in": "B3LYP", "as_run": ["The DFT code calculated the crystal as relaxed in r²SCAN, with no atom moved, in B3LYP, which has 20% exact exchange at every range, with parameters fitted to molecules."], "in_general": "Bands and any moments are made self-consistent in the hybrid from the ground state's magnetic order, with atoms held and without spin–orbit coupling. The less a crystal screens, the more exact exchange it needs. In our tests against 125 nonmagnetic solids' measured gaps, HSE06 was mostly nearer where PBE0 gave under 5 eV, which averaged 0.5 too wide. PBE0 was nearer above. Beyond 6.5 eV both fell short. The DFT code gives the levels and the moments, and our own scripts find the band edges among them."}, "notes": ["The DFT code calculated the crystal as relaxed in r²SCAN, with no atom moved, in B3LYP, which has 20% exact exchange at every range, with parameters fitted to molecules."], "values": {"band_gap_by_B3LYP_in_eV": 5.18}, "structure": {"cell": {"a": 4.685, "b": 5.687, "c": 4.923, "beta": 90.5}, "sites": [["Mg", "2e", 0, 0.1712, 0.25], ["W", "2f", 0.5, 0.6827, 0.25], ["O", "4g", 0.243, 0.1229, 0.5995], ["O", "4g", 0.284, 0.3925, 0.0634]], "relaxed_in": "r²SCAN", "starting_structure": "a measured one from the Crystallography Open Database"}, "notes_on_the_results": {"notes": ["Band gap (B3LYP): 5.18 eV, indirect, from a point near k = (0.31, 0, −0.3) to the zone-boundary point k = (0, 0.5, 0). The least direct gap is 5.24 eV, at the zone-boundary point k = (0, 0.5, 0). r²SCAN's own gap is 3.80 eV, from the zone-boundary point k = (0.5, 0, 0) to the zone-boundary point k = (0, 0.5, 0), and its least direct gap is 3.88 eV. Here k is in the reciprocal axes of the conventional cell."]}, "run_times": {"this_calculation": ["B3LYP single point with band energies (12 atoms, 48 k-points, bands at 7 k-points): 85 s on 16 vCPUs (AMD EPYC)."]}}